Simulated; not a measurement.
{"formula": "CsK2AgCl4", "space_group": "Cmcm", "property": "band gap", "method": {"name": "HSE06, without phonons or spin–orbit coupling, but for the values that name the coupling", "program": "dft"}, "values": {"band_gap_eV": 4.81, "gap_type": "direct", "valence_top_at": "Γ", "conduction_bottom_at": "Γ", "least_direct_gap_eV": 4.81, "band_gap_with_spin_orbit_eV": 4.74}, "structure": {"cell": {"a": 4.437, "b": 15.002, "c": 15.053}, "sites": [["Cs", "4c", 0, 0.1145, 0.25], ["K", "8f", 0, 0.3703, 0.0515], ["Ag", "4c", 0, 0.8473, 0.25], ["Cl", "4a", 0, 0, 0], ["Cl", "4c", 0, 0.4364, 0.25], ["Cl", "8f", 0, 0.2617, 0.6189]], "relaxed_in": "r²SCAN+rVV10", "starting_structure": "a calculated one from the Alexandria database"}, "ground_state": {"method": "r²SCAN+rVV10", "program": "dft", "energy_above_hull_meV_per_atom": 21, "band_gap_eV": 3.8, "magnetic_order": "none"}, "notes_on_the_results": {"notes": ["The gap with spin–orbit coupling is HSE06's, less the 0.07 eV that the coupling takes from the gap in r²SCAN on this structure."], "on_the_method": {"known_error": "In our tests on ten ionic halides to which it gave 4 to 6 eV, HSE06 was 1.1 to 2.6 eV narrower than the measured band gap."}}, "run_times": {"this_property": ["HSE06 single point with band energies (16 atoms, 12 k-points, bands at 3 k-points): 22 s on 16 vCPUs (Intel Xeon).", "r²SCAN single point, 2 runs (16 atoms): 18 s (24 k-points) and 29 s (80 k-points) on 4 vCPUs (Intel Xeon).", "r²SCAN single point with band energies (16 atoms, 24 k-points, bands at 28 k-points): 8 s on 16 vCPUs (AMD EPYC).", "r²SCAN single point with band energies (16 atoms, 24 k-points, bands at 4 k-points): 15 s on 4 vCPUs (AMD EPYC).", "r²SCAN+SOC single point with band energies (16 atoms, 24 k-points, with a search for the band edges over many further k-points): 24 s on 16 vCPUs (Intel Xeon).", "Together these used 19 vCPU-minutes.", "Of these, the runs added for a study of the band edges with spin–orbit coupling (methods run: r²SCAN, r²SCAN+SOC) used 13 vCPU-minutes.", "A calculation may also rest on runs that weren't added for it."]}}